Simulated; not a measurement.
{"formula": "C12H20AuN3Se", "space_group": "P-1", "property": "relaxed structure and formation energy", "method": {"name": "r²SCAN+rVV10", "program": "dft", "known_error": "On molecular and organic crystals with hydrogen in our tests, none with a Hubbard U, it put 14 formation energies 0.1 eV per atom below their measured enthalpies, and made volumes 5% too small, on average. Its competing phases and elements may have used any of our builds. Put on one zero, their energies agreed within 0.13 meV per atom in nine of ten, but about one magnetic run in fifty ended in another state."}, "notes": ["The values with spin–orbit coupling rest on a further run, with no atom moved. All the others leave it out.", "The hull is built from a list of measured and predicted phases of these elements, in the same method. Most of those were relaxed by a learned potential and then loosely by DFT, which in a few left the potential's cell as it was.", "In our tests the cohesive energies of 22 transition metals missed by 0.4 eV per atom on average, and a compound carries its elements' errors in proportion.", "The formation energy leaves out zero-point energy, which matters with so much hydrogen.", "The cohesive energy is relative to free atoms, and not to free molecules.", "An organic compound can lie far above the hull and still keep, since its bonds change only over high barriers.", "The groups are judged by their atoms' distances, and leave out bonds to metals.", "A label such as N1 counts that element's sites, in the structure's order.", "Our list of phases has no other structure of this formula, so none was compared.", "In a crystal of molecules, the gap in r²SCAN+rVV10 was typically 35 to 45% narrower than by G₀W₀ in our tests."], "caution": "Some of these results are doubtful; see the notes after them.", "structure": {"cell": {"a": 7.39, "b": 8.968, "c": 10.801, "alpha": 88.3, "beta": 82.89, "gamma": 83.72}, "sites": [["N", "2i", 0.0653, 0.2424, 0.4466], ["N", "2i", 0.0638, 0.7264, 0.7228], ["N", "2i", 0.3318, 0.5873, 0.2469], ["H", "2i", -0.0234, 0.6917, 0.0391], ["H", "2i", 0.004, 0.7937, 0.3011], ["H", "2i", 0.0965, 0.4151, 0.0781], ["H", "2i", 0.0861, 0.3807, 0.667], ["H", "2i", 0.0337, 0.9773, 0.8601], ["H", "2i", 0.1236, -0.0191, 0.5814], ["H", "2i", 0.1783, 0.2232, 0.0609], ["H", "2i", 0.2206, 0.2286, 0.7301], ["H", "2i", 0.1459, 0.6278, 0.4321], ["H", "2i", 0.1802, 0.9043, 0.971], ["H", "2i", 0.3042, -0.0155, 0.4567], ["H", "2i", 0.269, 0.9206, 0.8122], ["H", "2i", 0.3424, 0.3985, 0.4769], ["H", "2i", 0.2503, 0.5102, 0.8522], ["H", "2i", 0.3478, 0.0086, 0.6119], ["H", "2i", 0.3072, 0.5886, 0.6463], ["H", "2i", 0.2949, 0.627, 0.971], ["H", "2i", 0.439, 0.2312, 0.4017], ["H", "2i", 0.3973, 0.6539, 0.8174], ["H", "2i", 0.4731, 0.2589, 0.5587], ["Au", "2i", 0.2759, 0.0518, 0.2365], ["C", "2i", 0.0589, 0.3054, 0.0562], ["C", "2i", 0.0869, 0.2053, 0.3242], ["C", "2i", 0.1198, 0.2593, 0.6656], ["C", "2i", 0.098, 0.6692, 0.5242], ["C", "2i", 0.1056, 0.7358, 0.8547], ["C", "2i", 0.2026, 0.203, 0.5369], ["C", "2i", 0.1491, 0.8948, 0.8755], ["C", "2i", 0.2467, 0.0333, 0.5464], ["C", "2i", 0.179, 0.6504, 0.6303], ["C", "2i", 0.2722, 0.6248, 0.8733], ["C", "2i", 0.375, 0.278, 0.4907], ["C", "2i", 0.3888, 0.6954, 0.2025], ["Se", "2i", 0.5119, 0.1418, 0.872]], "relaxed_in": "r²SCAN+rVV10", "before_relaxation": {"source": "a measured one from the Crystallography Open Database", "space_group": "P-1", "cell": {"a": 7.618, "b": 9.83, "c": 10.83, "alpha": 81.4, "beta": 82.14, "gamma": 75.28}, "sites": [["N", "2i", 0.0299, 0.2446, 0.4151], ["N", "2i", 0.103, 0.7267, 0.7561], ["N", "2i", 0.3904, 0.621, 0.2809], ["H", "2i", 0.015, 0.7197, 0.0628], ["H", "2i", 0.0178, 0.7566, 0.3369], ["H", "2i", 0.0235, 0.382, 0.0212], ["H", "2i", 0.052, 0.3769, 0.6064], ["H", "2i", 0.0683, 0.9583, 0.8612], ["H", "2i", 0.1199, 0.011, 0.5769], ["H", "2i", 0.1214, 0.2224, 0.0375], ["H", "2i", 0.1751, 0.2538, 0.6852], ["H", "2i", 0.1923, 0.6251, 0.4885], ["H", "2i", 0.2048, 0.9004, 0.9615], ["H", "2i", 0.2718, 0.0012, 0.4653], ["H", "2i", 0.274, 0.9009, 0.8199], ["H", "2i", 0.3021, 0.3616, 0.4245], ["H", "2i", 0.3035, 0.5378, 0.9181], ["H", "2i", 0.3138, 0.0211, 0.5968], ["H", "2i", 0.3437, 0.5931, 0.684], ["H", "2i", 0.3521, 0.6419, 0.9949], ["H", "2i", 0.3851, 0.2187, 0.3707], ["H", "2i", 0.4174, 0.6437, 0.8527], ["H", "2i", 0.4271, 0.2385, 0.5021], ["Au", "2i", 0.2622, 0.0564, 0.2262], ["C", "2i", 0.0102, 0.2878, 0.0186], ["C", "2i", 0.0504, 0.2081, 0.2971], ["C", "2i", 0.0882, 0.2759, 0.6271], ["C", "2i", 0.1429, 0.6657, 0.5639], ["C", "2i", 0.1443, 0.7409, 0.8848], ["C", "2i", 0.1684, 0.2073, 0.5065], ["C", "2i", 0.174, 0.8886, 0.8831], ["C", "2i", 0.2229, 0.0452, 0.5416], ["C", "2i", 0.2235, 0.6485, 0.6701], ["C", "2i", 0.3201, 0.6305, 0.9158], ["C", "2i", 0.3362, 0.2613, 0.447], ["C", "2i", 0.431, 0.7224, 0.2301], ["Se", "2i", 0.4918, 0.1251, 0.8571]]}}, "values": {"formation_energy_eV_per_atom": -0.075, "energy_above_hull_meV_per_atom": 143, "cohesive_energy_eV_per_atom": 4.4, "band_gap_eV": 3.97, "gap_is_direct": false, "least_direct_gap_eV": 4.0, "density_g_per_cm3": 2.27, "volume_Å3_per_atom": 9.54, "magnetic_order": "none", "formation_energy_with_spin_orbit_eV_per_atom": -0.074, "band_gap_with_spin_orbit_eV": 3.9, "least_direct_gap_with_spin_orbit_eV": 3.93, "covalent_groups_of_non_metals_per_formula_unit": {"C11H20N2": 1, "CNSe": 1}, "dimensions_of_bonding": 0, "is_polar": false, "nearest_neighbours_Å": {"H–C": 1.07, "N–C": 1.17, "C–Se": 1.83, "Au–C": 2.02}, "neighbours": {"N1 and N2": "3 C at 1.36 to 1.50 Å", "N3": "1 C at 1.17 Å", "H1, H2, H3, H4, H5, H6, H7, H8, H9, H10, H11, H12, H13, H14, H15, H16, H17, H18, H19 and H20": "1 C at 1.07 to 1.09 Å", "Au": "1 C at 2.02 Å and 1 Se at 2.43 Å (C–Au–Se 176°)", "C1, C3, C7, C8, C10 and C11": "3 H at 1.09 Å and 1 C at 1.52 to 1.53 Å", "C2": "2 N at 1.36 Å (106° apart) and 1 Au at 2.02 Å", "C4 and C9": "1 H at 1.07 to 1.08 Å, 1 C at 1.35 Å and 1 N at 1.38 Å (C–C–N 107°)", "C5 and C6": "1 N at 1.50 Å and 3 C at 1.52 to 1.53 Å", "C12": "1 N at 1.17 Å and 1 Se at 1.83 Å (N–C–Se 177°)", "Se": "1 C at 1.83 Å and 1 Au at 2.43 Å (C–Se–Au 98°)"}, "lowest_mixture_of_other_formulas": [{"formula": "CH4", "space_group": "I-43m", "share_of_atoms": 0.372, "formation_energy_eV_per_atom": -0.258, "structure_is_from": "the Materials Project"}, {"formula": "NH3", "space_group": "P2_13", "share_of_atoms": 0.324, "formation_energy_eV_per_atom": -0.365, "structure_is_from": "the Materials Project"}, {"formula": "C", "share_of_atoms": 0.25}, {"formula": "AuSe", "space_group": "C2/m", "share_of_atoms": 0.054, "formation_energy_eV_per_atom": -0.088, "structure_is_from": "the Materials Project"}], "energy_above_that_mixture_meV_per_atom": 143}, "measured": ["The calculation began from the structure of COD 7000055 (Baker et al., Dalton transactions, 2005, doi:10.1039/b412540a)."], "notes_on_the_results": {"notes": ["DFT reaches this structure both by itself and after a learned potential has taken the relaxation's first steps. No distortion of lower symmetry was looked for, except any that an order of spins or orbitals brings, so the crystal may be unstable against one.", "The crystal's relaxation moved far from the starting structure.", "Its volume ends 8% smaller and its cell's b ends 9% shorter than in the measured structure from which it began. The calculation leaves out thermal and zero-point expansion.", "The strongest bonds, judged by their lengths, form separate AuC₁₂N₃H₂₀Se groups, and the shortest contact between those is N–H at 2.30 Å. Between atoms other than H it is N–C at 3.33 Å.", "The formation energy is relative to N₂ molecules, H₂ molecules, fcc Au, graphite and trigonal Se.", "No moments survive from a start with parallel spins.", "The band gap is indirect, from the zone-boundary point k = (0.5, 0, 0.5) to the zone-boundary point k = (0.5, 0.5, 0). The least direct gap lies at the zone-boundary point k = (0, 0.5, 0). Here k is in the reciprocal axes of the conventional cell."]}, "run_times": {"relaxation_and_ground_state": ["The learned potential PET-MAD, first guess at the structure, which DFT may not use (74 atoms): 65 s on 4 vCPUs (AMD EPYC).", "r²SCAN+rVV10 single point, 3 runs (74 atoms, 12 k-points): from 10 s to 30 s (spin-polarised) on 16 vCPUs (Intel Xeon), summing to 58 s.", "r²SCAN+rVV10 relaxation, 7 runs (74 atoms): from 19 s (12 k-points, 2 steps) to 2.4 min (18 k-points, 14 steps) on 16 vCPUs (Intel Xeon), summing to 6.6 min.", "r²SCAN+rVV10 single point with band energies, 2 runs (74 atoms, 18 k-points): 40 s (bands at 52 k-points) and 51 s (bands at 65 k-points) on 16 vCPUs (Intel Xeon).", "r²SCAN+rVV10+SOC single point with band energies (74 atoms, 12 k-points, bands at 11 k-points): 34 s on 16 vCPUs (Intel Xeon).", "Together these used 2.6 vCPU-hours."]}}